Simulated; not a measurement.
{"formula": "C8H6FNO", "space_group": "P2_1", "property": "electric field gradients and quadrupole couplings", "method": {"name": "r²SCAN+rVV10", "program": "dft", "known_error": "In our tests on 74 crystals, 83 quadrupole couplings of various elements lay typically 10% from the measured ones, and within 25% four times in five, though small ones can be far off."}, "notes": ["The gradients are for atoms at rest. Vzz is the tensor's principal value of largest size. A coupling is the size of eQVzz/h, for the isotope's tabulated quadrupole moment Q (Stone, IAEA, INDC(NDS)-0833, 2021). A site's number counts its element's sites in the structure's order.", "Our tests had no ²H, and no ¹⁴N in a molecule. Where water or a CH₃, NH₃ or NH₄ group turns, a measured coupling is an average, and can be far smaller.", "The remaining notes are on the crystal's structure and ground state.", "In a crystal of molecules, the gap in r²SCAN+rVV10 was typically 35 to 45% narrower than by G₀W₀ in our tests."], "caution": "Some of these results are doubtful; see the notes after them.", "structure": {"cell": {"a": 4.287, "b": 7.026, "c": 10.886, "beta": 95.49}, "sites": [["C", "2a", 0.0139, 0, 0.329], ["C", "2a", 0.0714, 0.7978, 0.7844], ["C", "2a", 0.1189, 0.6791, 0.6847], ["C", "2a", 0.1115, 0.2367, 0.1251], ["C", "2a", 0.2029, 0.9394, 0.2393], ["C", "2a", 0.2409, 0.9806, 0.7672], ["C", "2a", 0.2456, 0.0573, 0.1407], ["C", "2a", 0.3989, 0.9461, 0.6499], ["H", "2a", 0.0258, 0.4102, 0.593], ["H", "2a", 0.0819, 0.1019, 0.752], ["H", "2a", 0.1533, 0.3229, 0.0457], ["H", "2a", 0.3224, 0.8037, 0.2484], ["H", "2a", 0.3898, 0.7074, 0.5313], ["H", "2a", 0.4137, 1.0179, 0.8434], ["O", "2a", 0.4262, 0.5563, 0.3985], ["N", "2a", 0.3127, 0.7708, 0.6073], ["F", "2a", 0.433, 0.9946, 0.0554]], "relaxed_in": "r²SCAN+rVV10", "starting_structure": "a measured one from the Crystallography Open Database"}, "values": {"sites": {"C1": {"Vzz_1e21_V_per_m2": 2.13, "asymmetry": 0.13}, "C2": {"Vzz_1e21_V_per_m2": 2.01, "asymmetry": 0.48}, "C3": {"Vzz_1e21_V_per_m2": -2.81, "asymmetry": 0.03}, "C4": {"Vzz_1e21_V_per_m2": 2.04, "asymmetry": 0.16}, "C5": {"Vzz_1e21_V_per_m2": 2.25, "asymmetry": 0.14}, "C6": {"Vzz_1e21_V_per_m2": 0.79, "asymmetry": 0.57}, "C7": {"Vzz_1e21_V_per_m2": 4.36, "asymmetry": 0.89}, "C8": {"Vzz_1e21_V_per_m2": 3.52, "asymmetry": 0.52}, "H1": {"Vzz_1e21_V_per_m2": 2.88, "asymmetry": 0.07, "isotope": "2H", "quadrupole_coupling_size_MHz": 0.199, "highest_NQR_line_MHz": 0.152}, "H2": {"Vzz_1e21_V_per_m2": 2.74, "asymmetry": 0.04, "isotope": "2H", "quadrupole_coupling_size_MHz": 0.19, "highest_NQR_line_MHz": 0.144}, "H3": {"Vzz_1e21_V_per_m2": 2.86, "asymmetry": 0.06, "isotope": "2H", "quadrupole_coupling_size_MHz": 0.198, "highest_NQR_line_MHz": 0.151}, "H4": {"Vzz_1e21_V_per_m2": 2.86, "asymmetry": 0.05, "isotope": "2H", "quadrupole_coupling_size_MHz": 0.198, "highest_NQR_line_MHz": 0.151}, "H5": {"Vzz_1e21_V_per_m2": 3.04, "asymmetry": 0.15, "isotope": "2H", "quadrupole_coupling_size_MHz": 0.21, "highest_NQR_line_MHz": 0.165}, "H6": {"Vzz_1e21_V_per_m2": 2.78, "asymmetry": 0.03, "isotope": "2H", "quadrupole_coupling_size_MHz": 0.192, "highest_NQR_line_MHz": 0.145}, "O": {"Vzz_1e21_V_per_m2": -14.1, "asymmetry": 0.41, "isotope": "17O", "quadrupole_coupling_size_MHz": 8.71, "highest_NQR_line_MHz": 2.53}, "N": {"Vzz_1e21_V_per_m2": -6.11, "asymmetry": 0.33, "Vzz_axis": "at 89° to the line to its nearest atom, an H", "isotope": "14N", "quadrupole_coupling_size_MHz": 3.02, "highest_NQR_line_MHz": 2.51}, "F": {"Vzz_1e21_V_per_m2": 27.5, "asymmetry": 0.13}}}, "ground_state": {"method": "r²SCAN+rVV10", "program": "dft", "energy_above_hull_meV_per_atom": 248, "magnetic_order": "none"}, "notes_on_the_results": {"notes": ["By Löwdin's projections, N's p orbital along the axis of Vzz holds 1.56 electrons, and the two across it 1.25 each on average. These counts move charge from anions to cations, so they compare only between sites with like neighbours, and to about 0.03 electron. In our tests such counts followed large changes of a gradient, but not always those of about 10%.", "Where the asymmetry is near 1, Vzz's sign and axis say little.", "The remaining notes are on the crystal's structure and ground state.", "Its volume ends 6% smaller than in the measured structure from which it began. The calculation leaves out thermal and zero-point expansion."]}, "run_times": {"this_property": ["r²SCAN+rVV10 single point with electric field gradients (34 atoms, 126 k-points): 14 s on 16 vCPUs (AMD EPYC).", "r²SCAN+rVV10 single point (34 atoms, 126 k-points): 21 s on 16 vCPUs (AMD EPYC).", "Together these used 9.3 vCPU-minutes."]}}